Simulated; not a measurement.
{"formula": "W2O3(PO4)2", "space_group": "Pnma", "property": "point defect", "of": {"defect": "O vacancy", "site": ["O", "4c", 0.3278, 0.25, 0.5176]}, "method": {"name": "r²SCAN supercell at one k-point, searched from several starting structures in PBEsol, corrected for its size, and set against HSE06's band edges", "program": "VASP 6.6.1, with our DFT code for the band edges and the permittivity, and pydefect 0.10.1 for the correction", "known_error": "Seven anion vacancies' levels were 0.6 eV from measured ones on average; formation energies were 0.5 eV off for Schottky and Frenkel pairs, nearly all in halides, and a like calculation of neutral oxygen vacancies was 0.8 eV off."}, "notes": ["Only the nearest neighbours are listed, so longer bonds may be left out. In such a compound of W, HSE06's gap may be too wide as well as too narrow, and the levels' depths err with it. The edges' error also passes into the formation energies of charged states, and of those with a shallow or localised carrier.", "The remaining notes are on the crystal's structure and ground state.", "The gap in r²SCAN is typically 20 to 30% too narrow, by our tests."], "caution": "Some of these results are doubtful; see the notes after them.", "values": {"host_band_gap_eV": 3.96, "stable_charges": [2, 1, 0], "further_charges_may_be_stable": true, "transition_levels": [{"charges": "+2/+1", "above_valence_band_eV": 3.11, "below_conduction_band_eV": 0.85, "kind": "electron localised at the defect"}, {"charges": "+1/0", "above_valence_band_eV": null, "below_conduction_band_eV": null}], "formation_energy_with_fermi_level_at_valence_band_top_eV": {"+2": -5.19, "+1": -2.08, "0": null}, "formation_energy_with_fermi_level_in_mid_gap_eV": -1.23, "growth_for_these_energies": {"favours_the_defect": "most", "chemical_potentials_from_elements_at_0_K_eV": {"O": -2.37}, "in_equilibrium_with": ["solid WPO₅ from the Materials Project"]}, "opposite_growth": {"chemical_potentials_from_elements_at_0_K_eV": {"O": -1.1}, "in_equilibrium_with": ["O₂ gas at 1000 K and 1 bar"], "adds_to_formation_energy_eV": 1.27}, "unpaired_electrons": {"+2": 0, "+1": 1}, "capture_of_a_carrier": {"charge_before": 1, "captures": "hole", "zero_phonon_line_eV": 3.11, "relaxation_energy_eV": 0.83, "mean_phonon_energy_meV": 107, "huang_rhys_factor": 7.7, "classical_barrier_to_nonradiative_capture_eV": 1.58, "emission_peak_if_radiative_eV": 2.28, "emission_width_at_300_K_eV": 0.71}}, "structure": {"cell": {"a": 15.841, "b": 6.256, "c": 8.019}, "sites": [["W", "4c", 0.0606, 0.25, 0.2356], ["W", "4c", 0.1975, 0.25, 0.597], ["P", "4c", 0.2449, 0.25, 0.003], ["P", "4c", 0.4153, 0.25, 0.5915], ["O", "4c", 0.1043, 0.25, 0.6985], ["O", "4c", 0.1525, 0.25, 0.0399], ["O", "4c", 0.157, 0.25, 0.376], ["O", "4c", 0.2617, 0.25, 0.8148], ["O", "4c", 0.3278, 0.25, 0.5176], ["O", "4c", 0.4813, 0.25, 0.453], ["O", "4c", 0.4881, 0.25, 0.1097], ["O", "8d", 0.0683, 0.5556, 0.206], ["O", "8d", 0.2095, 0.556, 0.5818]], "relaxed_in": "r²SCAN", "starting_structure": "a calculated one from the Materials Project"}, "ground_state": {"method": "r²SCAN", "program": "our DFT code", "energy_above_hull_meV_per_atom": 0, "magnetic_order": "none"}, "notes_on_the_results": {"notes": ["Charges from +2 to 0 were calculated, in a supercell of 120 atoms whose images lie 10.2 Å apart. There, at one mean-value k-point, away from Γ, VASP relaxed eight defect structures with PBEsol, and then, with r²SCAN, the best at each charge that the defect held. A relaxation stops, often at its first step in the second functional, once it is predicted to gain under 4 meV more in the first or 8 meV in the second, and that gain is counted. One that runs out of steps may have up to 50 meV left. The size correction (after Kumagai and Oba) uses a static permittivity of 11.0 to 12.2 by axis. Of three sites it is on the one that is lowest at a charge of +2, by 1.07 and 2.48 eV in PBEsol. Its other charges were started only there, and on another site its levels may differ. Of the nine sites that O has, only three were calculated.", "Aligned by the mean electrostatic potential, HSE06's valence-band top lies 0.78 eV below r²SCAN's, and its conduction-band bottom 0.39 eV above r²SCAN's, whose gap is 2.79 eV with the supercell's settings. These values leave out spin–orbit coupling, which hardly changes the ground state's gap. Unless it is said below, a deep level stays put while those edges move, so its depth changes by that edge's shift.", "At the level (+2/+1) the electron is localised on a single W (one with 5 O neighbours). Its energy is taken from the orbital that it fills, in the distorted cell with that orbital empty, since r²SCAN would spread it out, and moves with the conduction-band bottom from r²SCAN to HSE06. The level (+1/0) isn't given: a further electron may well be held like the one before it, but this method can't show how deeply. It isn't known whether the defect can turn negative.", "At a charge of +2, one P atom nearby moves 1.6 Å away from the site, and then has 4 O at 1.51 to 1.59 Å. At a charge of +1 the defect has the localised electron. 62% of its orbital is on one W, with 14% on another W nearby. The first W's 5 bonds to O, of 1.68 to 2.00 Å, lengthen by between 0.00 and 0.06 Å.", "At a charge of 0 it or the atoms near it can rearrange, but the best such structure that was found misses being stable by 0.52 eV where it comes nearest: its nearest P (at first 1.51 Å away) moves about 0.2 Å inwards.", "At a charge of +1 the defect can capture a hole from the valence-band top, which frees 3.11 eV. The atoms then move, by 1.9 amu^½ Å in mass-weighted distance, and give 0.83 eV to phonons, so the emission peaks at 2.28 eV. Of that relaxation, 0.30 eV is the correction for the cell's size, mostly for the ions' polarisation beyond it. The motion and its forces are only those within the cell. By the forces that set off that motion, the phonons' mean energy is 107 meV, and so the Huang–Rhys factor is 7.7. That makes the band 0.70 eV wide at half its height in the cold, and 0.71 eV at 300 K. The two states' parabolas cross 1.6 eV up, which is the classical barrier to capture without light. Any error in HSE06's gap passes into these energies. Stiff modes rule the phonons' mean energy, so the Huang–Rhys factor is a lower bound. The hole is taken from its band's edge, though by this method it first traps itself in this crystal, by 0.81 eV, which would lower the zero-phonon line by as much. In our tests in GaN, this method's emission peaks were 0.15 to 0.9 eV too low.", "These further numbers aren't settled. By r²SCAN's own states, at +2, +1 and 0, without the trapped one, the metastable (+1/0) lies 1.40 eV below the conduction-band bottom, and (+2/0) lies 0.27 eV below the conduction-band bottom.", "By this method an electron also traps itself in the perfect crystal, by 0.49 eV, so no more than the rest of its depth binds it to the defect.", "These numbers aren't settled, and are only for information. With the Fermi level at the valence-band top, the formation energy came out at 1.67 eV or less at a charge of 0. A bound isn't a run's energy, but that of the next charge with a weakly bound carrier added.", "O₂ is taken as no richer than at 1000 K and 1 bar, and all else is at 0 K. With the Fermi level less than 2.60 eV above the valence-band top its energy is below zero, so it would form until it had pushed the Fermi level back."]}, "run_times": {"this_property": ["Our DFT code, r²SCAN single point (60 atoms, 12 k-points): 30 s on 4 vCPUs (AMD EPYC).", "Our DFT code, HSE06 single point with band energies (60 atoms, 8 k-points, bands at 2 k-points): 3.2 min on 32 vCPUs (AMD EPYC).", "Our DFT code, r²SCAN single point with band energies (60 atoms, 30 k-points, bands at 4 k-points): 20 s on 16 vCPUs (AMD EPYC).", "Our DFT code, r²SCAN DFPT Γ-point phonons, permittivity and Born charges with their ground state (60 atoms, 12 k-points, further k-points of its own for the field's response): 6.3 min on 16 vCPUs (AMD EPYC).", "pydefect, finite-size charge corrections, 11 runs: 2 to 8 s each on 4 vCPUs, summing to 35 s.", "Its runs, timed or not, include those on the perfect crystal, and any on an element, but not those behind its hull of competing phases."]}}